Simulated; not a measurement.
{"formula": "MgGeO3", "space_group": "R-3", "property": "point defect", "of": {"defect": "Mg on Ge's site"}, "method": {"name": "r²SCAN supercell at one k-point, searched from several starting structures in PBEsol, corrected for its size, and set against HSE06's band edges", "program": "VASP 6.6.1, with our DFT code for the band edges and the permittivity, and pydefect 0.10.1 for the correction", "known_error": "This sort of defect wasn't checked systematically, but donors' levels deeper than 0.1 eV were 0.4 eV from measured ones on average, and anion vacancies' 0.6 eV, and localised holes were up to 0.8 eV too deep; formation energies were 0.5 eV off for Schottky and Frenkel pairs, nearly all in halides, and a like calculation of neutral oxygen vacancies was 0.8 eV off."}, "notes": ["Charges from 0 to −2 were calculated, in a supercell of 80 atoms whose images lie 9.9 Å apart. There, at one mean-value k-point, away from Γ, VASP relaxed eleven defect structures with PBEsol, and then, with r²SCAN, the best at each charge that the defect held. A relaxation stops, often at its first step in the second functional, once it is predicted to gain under 4 meV more in the first or 8 meV in the second, and that gain is counted. One that runs out of steps may have up to 50 meV left. The size correction (after Kumagai and Oba) uses a static permittivity of 10.2.", "The remaining notes are on the crystal's structure and ground state.", "The measured crystal that matches it was made under high pressure, and may be only metastable at normal pressure.", "A real form can lie above another if it is made at high pressure or temperature. DFT can also misrank two forms, as r²SCAN puts rutile above anatase, and hcp Co above bcc.", "The gap in r²SCAN is typically 20 to 30% too narrow, by our tests."], "caution": "Some of these results are doubtful; see the notes after them.", "values": {"host_band_gap_eV": 5.94, "stable_charges": [0, -1, -2], "further_charges_may_be_stable": true, "transition_levels": [{"charges": "0/-1", "above_valence_band_eV": null, "below_conduction_band_eV": null}, {"charges": "-1/-2", "above_valence_band_eV": 2.53, "below_conduction_band_eV": 3.41, "kind": "hole localised at the defect"}], "formation_energy_with_fermi_level_at_valence_band_top_eV": {"0": null, "-1": 5.72, "-2": 8.25}, "formation_energy_with_fermi_level_in_mid_gap_eV": 2.32, "growth_for_these_energies": {"favours_the_defect": "most", "chemical_potentials_from_elements_at_0_K_eV": {"Mg": -5.16, "Ge": -3.25}, "in_equilibrium_with": ["O₂ gas at 1000 K and 1 bar", "solid GeO₂ from the Materials Project", "solid Mg₂GeO₄ from the Materials Project"]}, "opposite_growth": {"chemical_potentials_from_elements_at_0_K_eV": {"Mg": -3.53, "Ge": 0.0}, "in_equilibrium_with": ["elemental Ge", "solid GeO₂ from the Materials Project", "solid Mg₂GeO₄ from the Materials Project"], "adds_to_formation_energy_eV": 1.63}, "unpaired_electrons": {"-1": 1, "-2": 0}, "capture_of_a_carrier": {"charge_before": -1, "captures": "electron", "zero_phonon_line_eV": 3.41, "relaxation_energy_eV": 1.25, "mean_phonon_energy_meV": 63, "huang_rhys_factor": 19.8, "classical_barrier_to_nonradiative_capture_eV": 0.93, "emission_peak_if_radiative_eV": 2.16, "emission_width_at_300_K_eV": 0.72}}, "structure": {"cell": {"a": 4.943, "c": 13.749}, "sites": [["Mg", "6c", 0, 0, 0.1415], ["Ge", "6c", 0, 0, 0.3463], ["O", "18f", 0.0175, 0.3759, 0.9227]], "relaxed_in": "r²SCAN", "starting_structure": "a measured one from the Crystallography Open Database"}, "ground_state": {"method": "r²SCAN", "program": "our DFT code", "energy_above_hull_meV_per_atom": 9, "magnetic_order": "none"}, "notes_on_the_results": {"notes": ["Aligned by the mean electrostatic potential, HSE06's valence-band top lies 0.83 eV below r²SCAN's, and its conduction-band bottom 0.27 eV above r²SCAN's, whose gap is 4.84 eV with the supercell's settings. Unless it is said below, a deep level stays put while those edges move, so its depth changes by that edge's shift.", "The level (0/−1) isn't given: a further hole may well be held like the one before it, but this method can't show how deeply. At the level (−1/−2) the hole is localised on a single O (one with 1 Ge and 3 Mg neighbours). Its energy is taken from the orbital that it empties, in the distorted cell with that orbital filled, since r²SCAN would spread it out, and moves with the valence-band top from r²SCAN to HSE06. It isn't known whether the defect can turn positive.", "At a charge of −2, it has 6 O at 1.96 to 2.08 Å, where Ge had 6 O at 1.86 to 1.95 Å. At a charge of −1 the defect has the localised hole. 77% of its orbital is on one O. The O's bond to Ge, of 1.81 Å, lengthens by 0.11 Å, and its 3 bonds to Mg, of 1.95 to 2.08 Å, lengthen by between 0.06 and 0.27 Å.", "At a charge of −1 the defect can capture an electron from the conduction-band bottom, which frees 3.41 eV. The atoms then move, by 1.9 amu^½ Å in mass-weighted distance, and give 1.25 eV to phonons, so the emission peaks at 2.16 eV. Of that relaxation, 0.34 eV is the correction for the cell's size, mostly for the ions' polarisation beyond it. The motion and its forces are only those within the cell. By the forces that set off that motion, the phonons' mean energy is 63 meV, and so the Huang–Rhys factor is 20. That makes the band 0.66 eV wide at half its height in the cold, and 0.72 eV at 300 K. The two states' parabolas cross 0.93 eV up, which is the classical barrier to capture without light. Any error in HSE06's gap passes into these energies. Stiff modes rule the phonons' mean energy, so the Huang–Rhys factor is a lower bound. In our tests in GaN, this method's emission peaks were 0.15 to 0.9 eV too low.", "These further numbers aren't settled. A state at a charge of 0 isn't counted, since this method can't put a further, loosely held hole on the same footing as the trapped first one. If it is counted, then by r²SCAN's own states, at 0, −1 and −2, without the trapped one, (0/−2) lies 1.26 eV above the valence-band top, and the metastable (0/−1) lies 1.38 eV above the valence-band top. A carrier in a wide orbital is counted from its band edge there, and moves with it from r²SCAN to HSE06. The energy of so spread a hole depends on the cell. At its one k-point, the perfect crystal's highest filled level lies 0.03 eV below the valence-band top.", "By this method a hole also traps itself in the perfect crystal, by 0.81 eV, so no more than the rest of its depth binds it to the defect.", "These numbers aren't settled, and are only for information. With the Fermi level at the valence-band top, the formation energy came out at 5.49 eV or less at a charge of 0. A bound isn't a run's energy, but that of the next charge with a weakly bound carrier added.", "O₂ is taken as no richer than at 1000 K and 1 bar, and all else is at 0 K. With the Fermi level less than 1.81 eV below the conduction-band bottom its energy is below zero, so it would form until it had pushed the Fermi level back.", "Only the nearest neighbours are listed, so longer bonds may be left out. HSE06 often makes so wide a gap too narrow, by a few tenths of an eV or, in the widest, by over 2 eV, so levels may lie further from one edge or both than is given, and one just inside the true gap may be missed. The edges' error also passes into the formation energies of charged states, and of those with a shallow or localised carrier.", "The remaining notes are on the crystal's structure and ground state.", "The crystal lies 9 meV per atom above another structure of this formula, a measured one (COD 9000963) in space group C2/c."]}, "run_times": {"this_property": ["Our DFT code, r²SCAN single point (10 atoms, 100 k-points): 6 s on 4 vCPUs (AMD EPYC).", "Our DFT code, HSE06 single point with band energies (10 atoms, 4×4×4 k-mesh, bands at 2 k-points): 13 s on 16 vCPUs (AMD EPYC).", "Our DFT code, r²SCAN single point with band energies (10 atoms, 6×6×6 k-mesh, bands at 4 k-points): 7 s on 4 vCPUs (AMD EPYC).", "Our DFT code, r²SCAN DFPT Γ-point phonons, permittivity and Born charges with their ground state (10 atoms, 100 k-points, further k-points of its own for the field's response): 8 s on 16 vCPUs (AMD EPYC).", "pydefect, finite-size charge corrections, 16 runs: 2 to 4 s each on 4 vCPUs (AMD EPYC), summing to 46 s.", "Its runs, timed or not, include those on the perfect crystal, and any on an element, but not those behind its hull of competing phases."]}}